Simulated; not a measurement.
{"formula": "K2FeP2S6", "space_group": "P2_1/c", "property": "effective masses", "method": {"name": "r²SCAN without spin–orbit coupling or phonons, as the bare bands' conductivity masses, averaged over each edge's carriers at 300 K", "program": "The DFT code and BoltzTraP2 26.3.1", "known_error": "We have no test on magnets or on bands as narrow as its electrons' and holes', whose masses depend strongly on the functional, and whose real carriers often hop as small polarons."}, "notes": ["A carrier's mass is the harmonic mean over directions.", "The distance to the next band is the least at one k-point, among the states within 0.1 eV of the edge.", "The moments are held in their order, which a real crystal may have lost at 300 K. Another order, even of nearly the same energy, can halve or double a heavy mass.", "Values are capped at 50 mₑ. A heavier mass is only rough, and the interpolation's noise can make it far too light.", "The remaining notes are on the crystal's structure and ground state.", "r²SCAN can choose the wrong magnetic order, or give one to a crystal that really has none."], "caution": "Some of these results are doubtful; see the notes after them.", "structure": {"cell": {"a": 6.042, "b": 12.295, "c": 8.55, "beta": 121.59}, "sites": [["K", "4e", 0.3224, 0.1885, 0.5377], ["Fe", "2a", 0, 0, 0], ["P", "4e", 0.346, 0.5325, 0.3654], ["S", "4e", 0.0696, 0.0841, 0.7566], ["S", "4e", 0.1984, 0.663, 0.4244], ["S", "4e", 0.4493, 0.0601, 0.2576]], "relaxed_in": "r²SCAN", "starting_structure": "a measured one from the Crystallography Open Database"}, "values": {"electron_mass_mₑ": 29, "electron_masses_by_direction_mₑ": {"along b": 24, "at 11° from a": 30, "at 11° from the normal to the ab plane": 36}, "electron_density_of_states_mass_mₑ": 12, "effective_density_of_conduction_states_at_300_K_per_cm3": 1e+21, "distance_to_the_next_conduction_band_of_its_spin_eV": 0.0, "hole_mass_mₑ": "over 50", "hole_masses_by_direction_mₑ": {"at 15° from a": "over 50", "at 15° from the normal to the ab plane": "over 50", "along b": "over 50"}, "hole_density_of_states_mass_mₑ": 21, "effective_density_of_valence_states_at_300_K_per_cm3": 2.5e+21, "distance_to_the_next_valence_band_of_its_spin_eV": 0.0}, "ground_state": {"method": "r²SCAN", "program": "dft", "energy_above_hull_meV_per_atom": 0, "magnetic_order": "antiferromagnetic"}, "notes_on_the_results": {"notes": ["Holes: 120 mₑ at 15° from a, 380 at 15° from the normal to the ab plane and 430 along b, with a harmonic mean of 220. Their density-of-states mass, with all bands and valleys, is 21.4 mₑ. At the edge's own wavevector, the next band of its spin lies 0.01 eV lower. Among the states within 0.1 eV of the edge, that vertical distance falls to zero.", "The gap of these bands, 1.26 eV, is well under HSE06's, 3.39, but HSE06 can overstate the gaps of such compounds, so either may be the nearer.", "The magnetic cell is twice as large as the crystal's primitive cell. That folds the bands, so the next band can be the same one, brought from another wavevector.", "A check of the slopes at some points suggests that the interpolation makes the holes about 14% too heavy.", "The remaining notes are on the crystal's structure and ground state.", "Without a U, the gap in r²SCAN of a compound with moments on an open d shell can be several times too narrow."]}, "run_times": {"this_property": ["r²SCAN single point with band energies, 5 runs (44 atoms, 45 k-points, spin-polarised): from 29 s (bands at 2 k-points) to 6.0 min (bands at 320 k-points) on 16 vCPUs (AMD EPYC), summing to 14 min.", "BoltzTraP2, band interpolation and Boltzmann transport (44 atoms, 12 bands, 62 irreducible k-points): 3 s on 4 vCPUs (AMD EPYC).", "Together these used 3.9 vCPU-hours."]}}